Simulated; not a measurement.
{"material": "amorphous Hf₀.₆Si₀.₄O₂ on 4H-SiC", "family": "amorphous insulators on GaN and silicon carbide", "design": {"channel": "4H-SiC", "host": "Hf", "guest": "Si", "share": 0.4, "nitrogen": 0}, "what": "one periodic stack of amorphous Hf₀.₆Si₀.₄O₂ and 4H-SiC(0001), with two interfaces", "formula": "Hf20C120H24O78Si133", "method": "Quenched from the melt with the learned potential PET-MAD, and partly relaxed in r²SCAN with the channel's inner planes held. The barriers use this stack's line-up, HSE06 edges for the channel, and dielectric-dependent PBE0 edges for the vibrating glass. The channel is two mirrored halves, whose backs are capped with hydrogen and face each other across a gap.", "check_against_measurements": {"summary": "Barriers for holes were compared with 18 photoemission values from three groups, mostly of simple oxides on GaN. A change of insulator within one group's values was 0.63 eV off, against 1.03 eV for predicting no change, but among the metal oxides alone it was hardly better than predicting no change. Barriers for electrons failed the same check (1.6 eV off, no better than no change), and oxynitrides, the interface's own dipole and the other properties are unchecked.", "properties": {"barrier for holes": {"bar": "missed, with an error in a change of 0.63 eV, where 0.5 was allowed and predicting no change gives 1.03", "least_change_taken_as_resolved": "0.65 eV"}}, "failed": {"barrier for electrons": "an error in a change of 1.63 eV, against a bar of 0.50 and 1.60 for predicting no change"}}, "caveats": ["The hybrid's gaps of these glasses can miss those of real films by about 2 eV either way. Silica's is 9.9 eV against a measured 8.9 (Afanas'ev and Stesmans, 2000), and MgO's barriers on GaN are 2.3 eV for holes and 0.1 for electrons, against a measured 1.2 and 2.8 (Supardan and colleagues, 2019)."], "caution": "Some of these results are doubtful; see the notes after them.", "against_photoemission": "This very pair wasn't compared. In the check's HfO₂ on 4H-SiC, the insulator's conduction edge over the channel's valence edge is 0.23 eV above one group's measured value, and the barrier for holes is 0.57 eV above one group's measured value. This design may miss by another amount.", "quench_ps": 13.8, "barriers_ev": {"electrons": 2.006, "holes": 2.228}, "r2scan_gap_at_one_k_point_ev": 1.439, "largest_force_left_ev_angstrom": 0.167, "structure_from_learned_potential": {"lattice_angstrom": [[9.228, 5.328, 0.0], [-9.228, 5.328, 0.0], [0.0, 0.0, 45.102]], "sites_fractional": [["Si", 0.9998, 0.5024, 0.6069], ["Si", 0.16, 0.8337, 0.6065], ["Si", 0.9979, 0.0018, 0.6067], ["Si", 0.1643, 0.3372, 0.6084], ["Si", 0.3299, 0.6658, 0.6075], ["Si", 0.3367, 0.1661, 0.6094], ["Si", 0.4987, 0.5006, 0.6075], ["Si", 0.6649, 0.8384, 0.61], ["Si", 0.49, 0.9958, 0.607], ["Si", 0.6715, 0.338, 0.6082], ["Si", 0.8316, 0.6706, 0.6065], ["Si", 0.8246, 0.1681, 0.6088], ["C", 0.1655, 0.6691, 0.5932], ["C", 0.3275, 0.9995, 0.593], ["C", 0.1691, 0.1705, 0.5959], ["C", 0.3316, 0.5003, 0.5935], ["C", 0.4976, 0.8327, 0.5946], ["C", 0.5014, 0.3337, 0.5947], ["C", 0.6644, 0.6707, 0.5944], ["C", 0.8307, 0.0037, 0.5949], ["C", 0.6598, 0.1658, 0.5939], ["C", 0.8339, 0.504, 0.5937], ["C", 0.9965, 0.8354, 0.5919], ["C", 0.9952, 0.3322, 0.5939], ["Si", 0.1666, 0.6672, 0.5516], ["Si", 0.3322, 0.0001, 0.5515], ["Si", 0.1677, 0.1677, 0.5526], ["Si", 0.3329, 0.4999, 0.5518], ["Si", 0.4998, 0.8329, 0.5522], ["Si", 0.5001, 0.3329, 0.5523], ["Si", 0.6662, 0.668, 0.5522], ["Si", 0.8325, 0.0006, 0.5523], ["Si", 0.6654, 0.1666, 0.552], ["Si", 0.8335, 0.5006, 0.5517], ["Si", 0.9994, 0.8335, 0.551], ["Si", 0.9989, 0.3327, 0.552], ["C", 0.1667, 0.5, 0.5379], ["C", 0.3333, 0.8333, 0.5379], ["C", 0.1667, 1.0, 0.5379], ["C", 0.3333, 0.3333, 0.5379], ["C", 0.5, 0.6667, 0.5379], ["C", 0.5, 0.1667, 0.5379], ["C", 0.6667, 0.5, 0.5379], ["C", 0.8333, 0.8333, 0.5379], ["C", 0.6667, 1.0, 0.5379], ["C", 0.8333, 0.3333, 0.5379], ["C", 0.0, 0.6667, 0.5379], ["C", 0.0, 0.1667, 0.5379], ["Si", 0.1667, 0.5, 0.4959], ["Si", 0.3333, 0.8333, 0.4959], ["Si", 0.1667, 1.0, 0.4959], ["Si", 0.3333, 0.3333, 0.4959], ["Si", 0.5, 0.6667, 0.4959], ["Si", 0.5, 0.1667, 0.4959], ["Si", 0.6667, 0.5, 0.4959], ["Si", 0.8333, 0.8333, 0.4959], ["Si", 0.6667, 1.0, 0.4959], ["Si", 0.8333, 0.3333, 0.4959], ["Si", 0.0, 0.6667, 0.4959], ["Si", 0.0, 0.1667, 0.4959], ["C", 0.1667, 0.6667, 0.482], ["C", 0.3333, 0.0, 0.482], ["C", 0.1667, 0.1667, 0.482], ["C", 0.3333, 0.5, 0.482], ["C", 0.5, 0.8333, 0.482], ["C", 0.5, 0.3333, 0.482], ["C", 0.6667, 0.6667, 0.482], ["C", 0.8333, 0.0, 0.482], ["C", 0.6667, 0.1667, 0.482], ["C", 0.8333, 0.5, 0.482], ["C", 0.0, 0.8333, 0.482], ["C", 0.0, 0.3333, 0.482], ["Si", 0.1667, 0.6667, 0.4401], ["Si", 0.3333, 0.0, 0.4401], ["Si", 0.1667, 0.1667, 0.4401], ["Si", 0.3333, 0.5, 0.4401], ["Si", 0.5, 0.8333, 0.4401], ["Si", 0.5, 0.3333, 0.4401], ["Si", 0.6667, 0.6667, 0.4401], ["Si", 0.8333, 0.0, 0.4401], ["Si", 0.6667, 0.1667, 0.4401], ["Si", 0.8333, 0.5, 0.4401], ["Si", 0.0, 0.8333, 0.4401], ["Si", 0.0, 0.3333, 0.4401], ["C", 1.0, 0.5, 0.4263], ["C", 0.1667, 0.8333, 0.4263], ["C", 0.0, 0.0, 0.4263], ["C", 0.1667, 0.3333, 0.4263], ["C", 0.3333, 0.6667, 0.4263], ["C", 0.3333, 0.1667, 0.4263], ["C", 0.5, 0.5, 0.4263], ["C", 0.6667, 0.8333, 0.4263], ["C", 0.5, 1.0, 0.4263], ["C", 0.6667, 0.3333, 0.4263], ["C", 0.8333, 0.6667, 0.4263], ["C", 0.8333, 0.1667, 0.4263], ["Si", 1.0, 0.5, 0.3843], ["Si", 0.1667, 0.8333, 0.3843], ["Si", 0.0, 0.0, 0.3843], ["Si", 0.1667, 0.3333, 0.3843], ["Si", 0.3333, 0.6667, 0.3843], ["Si", 0.3333, 0.1667, 0.3843], ["Si", 0.5, 0.5, 0.3843], ["Si", 0.6667, 0.8333, 0.3843], ["Si", 0.5, 1.0, 0.3843], ["Si", 0.6667, 0.3333, 0.3843], ["Si", 0.8333, 0.6667, 0.3843], ["Si", 0.8333, 0.1667, 0.3843], ["C", 0.1667, 0.6667, 0.3703], ["C", 0.3333, 0.0, 0.3703], ["C", 0.1667, 0.1667, 0.3703], ["C", 0.3333, 0.5, 0.3703], ["C", 0.5, 0.8333, 0.3703], ["C", 0.5, 0.3333, 0.3703], ["C", 0.6667, 0.6667, 0.3703], ["C", 0.8333, 0.0, 0.3703], ["C", 0.6667, 0.1667, 0.3703], ["C", 0.8333, 0.5, 0.3703], ["C", 0.0, 0.8333, 0.3703], ["C", 0.0, 0.3333, 0.3703], ["H", 0.1667, 0.6667, 0.3466], ["H", 0.3333, 0.0, 0.3466], ["H", 0.1667, 0.1667, 0.3466], ["H", 0.3333, 0.5, 0.3466], ["H", 0.5, 0.8333, 0.3466], ["H", 0.5, 0.3333, 0.3466], ["H", 0.6667, 0.6667, 0.3466], ["H", 0.8333, 0.0, 0.3466], ["H", 0.6667, 0.1667, 0.3466], ["H", 0.8333, 0.5, 0.3466], ["H", 0.0, 0.8333, 0.3466], ["H", 0.0, 0.3333, 0.3466], ["Si", 0.0031, 0.5076, 0.9974], ["Si", 0.1692, 0.835, 0.9979], ["Si", 0.9958, 0.9999, 0.0005], ["Si", 0.1623, 0.3341, 0.0016], ["Si", 0.3378, 0.6728, 0.9986], ["Si", 0.332, 0.1672, 0.9977], ["Si", 0.4999, 0.5004, 0.0004], ["Si", 0.6651, 0.8348, 0.9995], ["Si", 0.4995, 0.001, 0.002], ["Si", 0.6638, 0.3263, 0.9973], ["Si", 0.8313, 0.6657, 0.0076], ["Si", 0.83, 0.1676, 0.0013], ["C", 0.1688, 0.6697, 0.0128], ["C", 0.3303, 0.0014, 0.0133], ["C", 0.1651, 0.1665, 0.0136], ["C", 0.3326, 0.5014, 0.0135], ["C", 0.5009, 0.8341, 0.0147], ["C", 0.4999, 0.3326, 0.0126], ["C", 0.6653, 0.6675, 0.0143], ["C", 0.8312, 0.0002, 0.0143], ["C", 0.6661, 0.1676, 0.0152], ["C", 0.8314, 0.4978, 0.0125], ["C", 0.0003, 0.8338, 0.0132], ["C", 0.9975, 0.3377, 0.0135], ["Si", 0.1677, 0.6674, 0.055], ["Si", 0.3325, 0.0003, 0.0554], ["Si", 0.1669, 0.1669, 0.0557], ["Si", 0.3329, 0.5002, 0.0556], ["Si", 0.5001, 0.8335, 0.056], ["Si", 0.4995, 0.3322, 0.055], ["Si", 0.6658, 0.6668, 0.0567], ["Si", 0.8325, 0.0003, 0.056], ["Si", 0.6664, 0.1669, 0.0562], ["Si", 0.8328, 0.4985, 0.0558], ["Si", 0.001, 0.834, 0.0563], ["Si", 0.9998, 0.3347, 0.0556], ["C", 0.1667, 0.5, 0.0697], ["C", 0.3333, 0.8333, 0.0697], ["C", 0.1667, 1.0, 0.0697], ["C", 0.3333, 0.3333, 0.0697], ["C", 0.5, 0.6667, 0.0697], ["C", 0.5, 0.1667, 0.0697], ["C", 0.6667, 0.5, 0.0697], ["C", 0.8333, 0.8333, 0.0697], ["C", 0.6667, 1.0, 0.0697], ["C", 0.8333, 0.3333, 0.0697], ["C", 0.0, 0.6667, 0.0697], ["C", 0.0, 0.1667, 0.0697], ["Si", 0.1667, 0.5, 0.1117], ["Si", 0.3333, 0.8333, 0.1117], ["Si", 0.1667, 1.0, 0.1117], ["Si", 0.3333, 0.3333, 0.1117], ["Si", 0.5, 0.6667, 0.1117], ["Si", 0.5, 0.1667, 0.1117], ["Si", 0.6667, 0.5, 0.1117], ["Si", 0.8333, 0.8333, 0.1117], ["Si", 0.6667, 1.0, 0.1117], ["Si", 0.8333, 0.3333, 0.1117], ["Si", 0.0, 0.6667, 0.1117], ["Si", 0.0, 0.1667, 0.1117], ["C", 0.1667, 0.6667, 0.1256], ["C", 0.3333, 0.0, 0.1256], ["C", 0.1667, 0.1667, 0.1256], ["C", 0.3333, 0.5, 0.1256], ["C", 0.5, 0.8333, 0.1256], ["C", 0.5, 0.3333, 0.1256], ["C", 0.6667, 0.6667, 0.1256], ["C", 0.8333, 0.0, 0.1256], ["C", 0.6667, 0.1667, 0.1256], ["C", 0.8333, 0.5, 0.1256], ["C", 0.0, 0.8333, 0.1256], ["C", 0.0, 0.3333, 0.1256], ["Si", 0.1667, 0.6667, 0.1675], ["Si", 0.3333, 0.0, 0.1675], ["Si", 0.1667, 0.1667, 0.1675], ["Si", 0.3333, 0.5, 0.1675], ["Si", 0.5, 0.8333, 0.1675], ["Si", 0.5, 0.3333, 0.1675], ["Si", 0.6667, 0.6667, 0.1675], ["Si", 0.8333, 0.0, 0.1675], ["Si", 0.6667, 0.1667, 0.1675], ["Si", 0.8333, 0.5, 0.1675], ["Si", 0.0, 0.8333, 0.1675], ["Si", 0.0, 0.3333, 0.1675], ["C", 1.0, 0.5, 0.1813], ["C", 0.1667, 0.8333, 0.1813], ["C", 0.0, 0.0, 0.1813], ["C", 0.1667, 0.3333, 0.1813], ["C", 0.3333, 0.6667, 0.1813], ["C", 0.3333, 0.1667, 0.1813], ["C", 0.5, 0.5, 0.1813], ["C", 0.6667, 0.8333, 0.1813], ["C", 0.5, 1.0, 0.1813], ["C", 0.6667, 0.3333, 0.1813], ["C", 0.8333, 0.6667, 0.1813], ["C", 0.8333, 0.1667, 0.1813], ["Si", 1.0, 0.5, 0.2233], ["Si", 0.1667, 0.8333, 0.2233], ["Si", 0.0, 0.0, 0.2233], ["Si", 0.1667, 0.3333, 0.2233], ["Si", 0.3333, 0.6667, 0.2233], ["Si", 0.3333, 0.1667, 0.2233], ["Si", 0.5, 0.5, 0.2233], ["Si", 0.6667, 0.8333, 0.2233], ["Si", 0.5, 1.0, 0.2233], ["Si", 0.6667, 0.3333, 0.2233], ["Si", 0.8333, 0.6667, 0.2233], ["Si", 0.8333, 0.1667, 0.2233], ["C", 0.1667, 0.6667, 0.2373], ["C", 0.3333, 0.0, 0.2373], ["C", 0.1667, 0.1667, 0.2373], ["C", 0.3333, 0.5, 0.2373], ["C", 0.5, 0.8333, 0.2373], ["C", 0.5, 0.3333, 0.2373], ["C", 0.6667, 0.6667, 0.2373], ["C", 0.8333, 0.0, 0.2373], ["C", 0.6667, 0.1667, 0.2373], ["C", 0.8333, 0.5, 0.2373], ["C", 0.0, 0.8333, 0.2373], ["C", 0.0, 0.3333, 0.2373], ["H", 0.1667, 0.6667, 0.261], ["H", 0.3333, 0.0, 0.261], ["H", 0.1667, 0.1667, 0.261], ["H", 0.3333, 0.5, 0.261], ["H", 0.5, 0.8333, 0.261], ["H", 0.5, 0.3333, 0.261], ["H", 0.6667, 0.6667, 0.261], ["H", 0.8333, 0.0, 0.261], ["H", 0.6667, 0.1667, 0.261], ["H", 0.8333, 0.5, 0.261], ["H", 0.0, 0.8333, 0.261], ["H", 0.0, 0.3333, 0.261], ["O", 0.328, 0.1767, 0.9613], ["O", 0.1308, 0.6077, 0.8991], ["O", 0.1654, 0.1844, 0.9181], ["Hf", 0.1729, 0.2298, 0.8469], ["Si", 0.6614, 0.8707, 0.6824], ["Si", 0.9898, 0.837, 0.6556], ["O", 0.317, 0.9848, 0.6952], ["O", 0.6025, 0.1348, 0.8082], ["Hf", 0.6283, 0.9544, 0.7918], ["Hf", 0.3166, 0.1193, 0.7712], ["Si", 0.7361, 0.2503, 0.6675], ["O", 0.0936, 0.2514, 0.7183], ["O", 0.886, 0.7326, 0.8643], ["O", 0.4219, 0.8956, 0.7757], ["O", 0.9882, 0.8427, 0.6906], ["O", 0.3581, 0.1758, 0.8132], ["O", 0.4501, 0.967, 0.8595], ["O", 0.3067, 0.6453, 0.6437], ["O", 0.6972, 0.0982, 0.7519], ["Si", 0.923, 0.0085, 0.7969], ["Hf", 0.2395, 0.5374, 0.8765], ["O", 0.3402, 0.5269, 0.916], ["O", 0.7923, 0.7067, 0.7454], ["Hf", 0.0784, 0.9011, 0.8566], ["Hf", 0.0679, 0.424, 0.8007], ["Hf", 0.127, 0.5522, 0.7342], ["O", 0.7974, 0.1702, 0.6449], ["O", 0.357, 0.6877, 0.9628], ["O", 0.7122, 0.4978, 0.7047], ["O", 0.8308, 0.1646, 0.9647], ["O", 0.2087, 0.5791, 0.8326], ["O", 0.1497, 0.9396, 0.7562], ["Hf", 0.2938, 0.0848, 0.9132], ["Si", 0.7902, 0.6972, 0.894], ["Hf", 0.0572, 0.6848, 0.9292], ["O", 0.1616, 0.3611, 0.6446], ["O", 0.9555, 0.3523, 0.7575], ["O", 0.0961, 0.3319, 0.8696], ["Si", 0.1609, 0.5056, 0.6576], ["O", 0.1489, 0.3247, 0.9645], ["Hf", 0.281, 0.7627, 0.8079], ["O", 0.9844, 0.9966, 0.9645], ["O", 0.6204, 0.5814, 0.8885], ["O", 0.1345, 0.834, 0.6428], ["O", 0.9754, 0.6273, 0.7292], ["O", 0.86, 0.6508, 0.9205], ["O", 0.7365, 0.4473, 0.7611], ["O", 0.4484, 0.7248, 0.8795], ["O", 0.1539, 0.5187, 0.6923], ["O", 0.7782, 0.8379, 0.7975], ["O", 0.4379, 0.3269, 0.9073], ["Si", 0.5043, 0.4201, 0.8767], ["O", 0.26, 0.4885, 0.7492], ["O", 0.8451, 0.1158, 0.9078], ["O", 0.5691, 0.9265, 0.9177], ["O", 0.1427, 0.6199, 0.7795], ["O", 0.5039, 0.4964, 0.643], ["O", 0.491, 0.1243, 0.9098], ["O", 0.5022, 0.0051, 0.9666], ["Hf", 0.6355, 0.1214, 0.9355], ["O", 0.1622, 0.837, 0.9619], ["O", 0.0055, 0.5314, 0.9619], ["O", 0.1816, 0.8482, 0.8276], ["O", 0.7046, 0.3528, 0.6443], ["Si", 0.8002, 0.5639, 0.7346], ["Hf", 0.481, 0.1526, 0.8416], ["O", 0.6647, 0.855, 0.646], ["O", 0.7783, 0.8418, 0.9036], ["O", 0.2656, 0.7689, 0.7279], ["Si", 0.4172, 0.0679, 0.6664], ["Si", 0.8268, 0.9913, 0.8839], ["O", 0.9949, 0.9821, 0.6427], ["O", 0.8392, 0.2868, 0.6963], ["O", 0.2867, 0.2658, 0.7561], ["O", 0.2712, 0.1072, 0.8672], ["Hf", 0.9891, 0.1485, 0.94], ["O", 0.1441, 0.2951, 0.8089], ["O", 0.5439, 0.9091, 0.6955], ["O", 0.8463, 0.6912, 0.643], ["O", 0.1391, 0.8818, 0.901], ["O", 0.3775, 0.4054, 0.7059], ["O", 0.7006, 0.9594, 0.8603], ["O", 0.916, 0.9974, 0.7587], ["O", 0.6215, 0.7128, 0.6946], ["Hf", 0.4698, 0.9605, 0.7306], ["O", 0.4999, 0.5092, 0.9643], ["O", 0.0518, 0.0181, 0.8171], ["O", 0.4749, 0.1389, 0.7469], ["O", 0.8766, 0.3792, 0.8122], ["Hf", 0.5575, 0.5162, 0.6848], ["O", 0.369, 0.416, 0.8589], ["Si", 0.2557, 0.3538, 0.7313], ["Hf", 0.3357, 0.3702, 0.9389], ["Hf", 0.8851, 0.1633, 0.723], ["O", 0.5729, 0.1702, 0.6827], ["O", 0.3558, 0.1544, 0.6459], ["Hf", 0.5092, 0.7368, 0.9312], ["O", 0.813, 0.9932, 0.6973], ["O", 0.0177, 0.5033, 0.6431], ["O", 0.4937, 0.813, 0.8237], ["O", 0.8431, 0.1004, 0.8037], ["O", 0.6682, 0.3031, 0.9622], ["O", 0.9833, 0.0353, 0.8694], ["O", 0.6591, 0.8175, 0.9641], ["Hf", 0.7506, 0.2869, 0.7779], ["Hf", 0.1286, 0.8455, 0.7189], ["O", 0.459, 0.9788, 0.6427], ["Si", 0.5237, 0.8674, 0.8592], ["Si", 0.7682, 0.827, 0.76], ["O", 0.6198, 0.8289, 0.7557], ["O", 0.5827, 0.3476, 0.8589]]}, "structure_after_r2scan": {"lattice_angstrom": [[9.228, 5.328, 0.0], [-9.228, 5.328, 0.0], [0.0, 0.0, 45.102]], "sites_fractional": [["Si", 0.0003, 0.5001, 0.6069], ["Si", 0.1614, 0.8314, 0.6059], ["Si", 0.9984, 0.9989, 0.6071], ["Si", 0.1646, 0.3349, 0.6082], ["Si", 0.3299, 0.6635, 0.6075], ["Si", 0.3369, 0.1634, 0.6094], ["Si", 0.4993, 0.4985, 0.607], ["Si", 0.6648, 0.8346, 0.6098], ["Si", 0.4909, 0.9935, 0.6068], ["Si", 0.6706, 0.3344, 0.608], ["Si", 0.8325, 0.6686, 0.6066], ["Si", 0.825, 0.1651, 0.6081], ["C", 0.1657, 0.6669, 0.593], ["C", 0.3286, 0.9977, 0.5929], ["C", 0.1689, 0.1679, 0.5961], ["C", 0.3323, 0.4985, 0.5934], ["C", 0.498, 0.8306, 0.5945], ["C", 0.5011, 0.3312, 0.5946], ["C", 0.6654, 0.6684, 0.5942], ["C", 0.8314, 0.0008, 0.5949], ["C", 0.66, 0.1636, 0.5936], ["C", 0.8338, 0.5015, 0.594], ["C", 0.9972, 0.8334, 0.5918], ["C", 0.9954, 0.33, 0.5937], ["Si", 0.1666, 0.6668, 0.5516], ["Si", 0.3324, 0.9999, 0.5516], ["Si", 0.1677, 0.1672, 0.5527], ["Si", 0.3331, 0.4997, 0.5519], ["Si", 0.4997, 0.8324, 0.5522], ["Si", 0.5001, 0.3322, 0.5523], ["Si", 0.6666, 0.6676, 0.5522], ["Si", 0.8327, 0.0, 0.5524], ["Si", 0.6652, 0.1661, 0.5519], ["Si", 0.8335, 0.5003, 0.5519], ["Si", 0.9993, 0.8332, 0.5511], ["Si", 0.999, 0.3323, 0.552], ["C", 0.1667, 0.5, 0.5379], ["C", 0.3333, 0.8333, 0.5379], ["C", 0.1667, 1.0, 0.5379], ["C", 0.3333, 0.3333, 0.5379], ["C", 0.5, 0.6667, 0.5379], ["C", 0.5, 0.1667, 0.5379], ["C", 0.6667, 0.5, 0.5379], ["C", 0.8333, 0.8333, 0.5379], ["C", 0.6667, 1.0, 0.5379], ["C", 0.8333, 0.3333, 0.5379], ["C", 0.0, 0.6667, 0.5379], ["C", 0.0, 0.1667, 0.5379], ["Si", 0.1667, 0.5, 0.4959], ["Si", 0.3333, 0.8333, 0.4959], ["Si", 0.1667, 1.0, 0.4959], ["Si", 0.3333, 0.3333, 0.4959], ["Si", 0.5, 0.6667, 0.4959], ["Si", 0.5, 0.1667, 0.4959], ["Si", 0.6667, 0.5, 0.4959], ["Si", 0.8333, 0.8333, 0.4959], ["Si", 0.6667, 1.0, 0.4959], ["Si", 0.8333, 0.3333, 0.4959], ["Si", 0.0, 0.6667, 0.4959], ["Si", 0.0, 0.1667, 0.4959], ["C", 0.1667, 0.6667, 0.482], ["C", 0.3333, 0.0, 0.482], ["C", 0.1667, 0.1667, 0.482], ["C", 0.3333, 0.5, 0.482], ["C", 0.5, 0.8333, 0.482], ["C", 0.5, 0.3333, 0.482], ["C", 0.6667, 0.6667, 0.482], ["C", 0.8333, 0.0, 0.482], ["C", 0.6667, 0.1667, 0.482], ["C", 0.8333, 0.5, 0.482], ["C", 0.0, 0.8333, 0.482], ["C", 0.0, 0.3333, 0.482], ["Si", 0.1667, 0.6667, 0.4401], ["Si", 0.3333, 0.0, 0.4401], ["Si", 0.1667, 0.1667, 0.4401], ["Si", 0.3333, 0.5, 0.4401], ["Si", 0.5, 0.8333, 0.4401], ["Si", 0.5, 0.3333, 0.4401], ["Si", 0.6667, 0.6667, 0.4401], ["Si", 0.8333, 0.0, 0.4401], ["Si", 0.6667, 0.1667, 0.4401], ["Si", 0.8333, 0.5, 0.4401], ["Si", 0.0, 0.8333, 0.4401], ["Si", 0.0, 0.3333, 0.4401], ["C", 1.0, 0.5, 0.4263], ["C", 0.1667, 0.8333, 0.4263], ["C", 0.0, 0.0, 0.4263], ["C", 0.1667, 0.3333, 0.4263], ["C", 0.3333, 0.6667, 0.4263], ["C", 0.3333, 0.1667, 0.4263], ["C", 0.5, 0.5, 0.4263], ["C", 0.6667, 0.8333, 0.4263], ["C", 0.5, 1.0, 0.4263], ["C", 0.6667, 0.3333, 0.4263], ["C", 0.8333, 0.6667, 0.4263], ["C", 0.8333, 0.1667, 0.4263], ["Si", 1.0, 0.5, 0.3843], ["Si", 0.1667, 0.8333, 0.3843], ["Si", 0.0, 0.0, 0.3843], ["Si", 0.1667, 0.3333, 0.3843], ["Si", 0.3333, 0.6667, 0.3843], ["Si", 0.3333, 0.1667, 0.3843], ["Si", 0.5, 0.5, 0.3843], ["Si", 0.6667, 0.8333, 0.3843], ["Si", 0.5, 1.0, 0.3843], ["Si", 0.6667, 0.3333, 0.3843], ["Si", 0.8333, 0.6667, 0.3843], ["Si", 0.8333, 0.1667, 0.3843], ["C", 0.1667, 0.6667, 0.3703], ["C", 0.3333, 0.0, 0.3703], ["C", 0.1667, 0.1667, 0.3703], ["C", 0.3333, 0.5, 0.3703], ["C", 0.5, 0.8333, 0.3703], ["C", 0.5, 0.3333, 0.3703], ["C", 0.6667, 0.6667, 0.3703], ["C", 0.8333, 0.0, 0.3703], ["C", 0.6667, 0.1667, 0.3703], ["C", 0.8333, 0.5, 0.3703], ["C", 0.0, 0.8333, 0.3703], ["C", 0.0, 0.3333, 0.3703], ["H", 0.1667, 0.6667, 0.3466], ["H", 0.3333, 0.0, 0.3466], ["H", 0.1667, 0.1667, 0.3466], ["H", 0.3333, 0.5, 0.3466], ["H", 0.5, 0.8333, 0.3466], ["H", 0.5, 0.3333, 0.3466], ["H", 0.6667, 0.6667, 0.3466], ["H", 0.8333, 0.0, 0.3466], ["H", 0.6667, 0.1667, 0.3466], ["H", 0.8333, 0.5, 0.3466], ["H", 0.0, 0.8333, 0.3466], ["H", 0.0, 0.3333, 0.3466], ["Si", 0.0056, 0.5063, 0.9975], ["Si", 0.1715, 0.8344, 0.9978], ["Si", 0.9993, 0.9995, 0.0003], ["Si", 0.1667, 0.3344, 0.0007], ["Si", 0.3391, 0.6725, 0.9986], ["Si", 0.3355, 0.1671, 0.9982], ["Si", 0.5035, 0.5004, 0.0011], ["Si", 0.6681, 0.8328, 0.0002], ["Si", 0.5015, 0.9995, 0.002], ["Si", 0.6666, 0.3269, 0.9979], ["Si", 0.834, 0.6657, 0.0071], ["Si", 0.834, 0.1669, 0.0004], ["C", 0.1707, 0.6692, 0.013], ["C", 0.333, 0.0008, 0.0134], ["C", 0.1678, 0.1666, 0.0135], ["C", 0.335, 0.5018, 0.0133], ["C", 0.5029, 0.8332, 0.0148], ["C", 0.5025, 0.3325, 0.0132], ["C", 0.6685, 0.6669, 0.015], ["C", 0.8341, 0.9999, 0.0141], ["C", 0.6692, 0.1663, 0.0149], ["C", 0.8341, 0.4981, 0.0125], ["C", 0.0028, 0.8335, 0.0131], ["C", 0.0007, 0.3367, 0.013], ["Si", 0.1681, 0.6672, 0.055], ["Si", 0.3329, 0.0, 0.0553], ["Si", 0.1671, 0.1669, 0.0555], ["Si", 0.3329, 0.5001, 0.0555], ["Si", 0.5004, 0.8333, 0.0559], ["Si", 0.4999, 0.3321, 0.0552], ["Si", 0.6665, 0.6666, 0.0569], ["Si", 0.8329, 0.0004, 0.0558], ["Si", 0.667, 0.1665, 0.056], ["Si", 0.8331, 0.4987, 0.0559], ["Si", 0.0011, 0.8338, 0.0562], ["Si", 0.0003, 0.3344, 0.0553], ["C", 0.1667, 0.5, 0.0697], ["C", 0.3333, 0.8333, 0.0697], ["C", 0.1667, 1.0, 0.0697], ["C", 0.3333, 0.3333, 0.0697], ["C", 0.5, 0.6667, 0.0697], ["C", 0.5, 0.1667, 0.0697], ["C", 0.6667, 0.5, 0.0697], ["C", 0.8333, 0.8333, 0.0697], ["C", 0.6667, 1.0, 0.0697], ["C", 0.8333, 0.3333, 0.0697], ["C", 0.0, 0.6667, 0.0697], ["C", 0.0, 0.1667, 0.0697], ["Si", 0.1667, 0.5, 0.1117], ["Si", 0.3333, 0.8333, 0.1117], ["Si", 0.1667, 1.0, 0.1117], ["Si", 0.3333, 0.3333, 0.1117], ["Si", 0.5, 0.6667, 0.1117], ["Si", 0.5, 0.1667, 0.1117], ["Si", 0.6667, 0.5, 0.1117], ["Si", 0.8333, 0.8333, 0.1117], ["Si", 0.6667, 1.0, 0.1117], ["Si", 0.8333, 0.3333, 0.1117], ["Si", 0.0, 0.6667, 0.1117], ["Si", 0.0, 0.1667, 0.1117], ["C", 0.1667, 0.6667, 0.1256], ["C", 0.3333, 0.0, 0.1256], ["C", 0.1667, 0.1667, 0.1256], ["C", 0.3333, 0.5, 0.1256], ["C", 0.5, 0.8333, 0.1256], ["C", 0.5, 0.3333, 0.1256], ["C", 0.6667, 0.6667, 0.1256], ["C", 0.8333, 0.0, 0.1256], ["C", 0.6667, 0.1667, 0.1256], ["C", 0.8333, 0.5, 0.1256], ["C", 0.0, 0.8333, 0.1256], ["C", 0.0, 0.3333, 0.1256], ["Si", 0.1667, 0.6667, 0.1675], ["Si", 0.3333, 0.0, 0.1675], ["Si", 0.1667, 0.1667, 0.1675], ["Si", 0.3333, 0.5, 0.1675], ["Si", 0.5, 0.8333, 0.1675], ["Si", 0.5, 0.3333, 0.1675], ["Si", 0.6667, 0.6667, 0.1675], ["Si", 0.8333, 0.0, 0.1675], ["Si", 0.6667, 0.1667, 0.1675], ["Si", 0.8333, 0.5, 0.1675], ["Si", 0.0, 0.8333, 0.1675], ["Si", 0.0, 0.3333, 0.1675], ["C", 1.0, 0.5, 0.1813], ["C", 0.1667, 0.8333, 0.1813], ["C", 0.0, 0.0, 0.1813], ["C", 0.1667, 0.3333, 0.1813], ["C", 0.3333, 0.6667, 0.1813], ["C", 0.3333, 0.1667, 0.1813], ["C", 0.5, 0.5, 0.1813], ["C", 0.6667, 0.8333, 0.1813], ["C", 0.5, 1.0, 0.1813], ["C", 0.6667, 0.3333, 0.1813], ["C", 0.8333, 0.6667, 0.1813], ["C", 0.8333, 0.1667, 0.1813], ["Si", 1.0, 0.5, 0.2233], ["Si", 0.1667, 0.8333, 0.2233], ["Si", 0.0, 0.0, 0.2233], ["Si", 0.1667, 0.3333, 0.2233], ["Si", 0.3333, 0.6667, 0.2233], ["Si", 0.3333, 0.1667, 0.2233], ["Si", 0.5, 0.5, 0.2233], ["Si", 0.6667, 0.8333, 0.2233], ["Si", 0.5, 1.0, 0.2233], ["Si", 0.6667, 0.3333, 0.2233], ["Si", 0.8333, 0.6667, 0.2233], ["Si", 0.8333, 0.1667, 0.2233], ["C", 0.1667, 0.6667, 0.2373], ["C", 0.3333, 0.0, 0.2373], ["C", 0.1667, 0.1667, 0.2373], ["C", 0.3333, 0.5, 0.2373], ["C", 0.5, 0.8333, 0.2373], ["C", 0.5, 0.3333, 0.2373], ["C", 0.6667, 0.6667, 0.2373], ["C", 0.8333, 0.0, 0.2373], ["C", 0.6667, 0.1667, 0.2373], ["C", 0.8333, 0.5, 0.2373], ["C", 0.0, 0.8333, 0.2373], ["C", 0.0, 0.3333, 0.2373], ["H", 0.1667, 0.6667, 0.261], ["H", 0.3333, 0.0, 0.261], ["H", 0.1667, 0.1667, 0.261], ["H", 0.3333, 0.5, 0.261], ["H", 0.5, 0.8333, 0.261], ["H", 0.5, 0.3333, 0.261], ["H", 0.6667, 0.6667, 0.261], ["H", 0.8333, 0.0, 0.261], ["H", 0.6667, 0.1667, 0.261], ["H", 0.8333, 0.5, 0.261], ["H", 0.0, 0.8333, 0.261], ["H", 0.0, 0.3333, 0.261], ["O", 0.3368, 0.1786, 0.9618], ["O", 0.1557, 0.5924, 0.9017], ["O", 0.1805, 0.1878, 0.9171], ["Hf", 0.2224, 0.2417, 0.8377], ["Si", 0.6665, 0.8549, 0.6823], ["Si", 0.996, 0.8335, 0.656], ["O", 0.3212, 0.9749, 0.6956], ["O", 0.6175, 0.1299, 0.8057], ["Hf", 0.6538, 0.9553, 0.7897], ["Hf", 0.3255, 0.1128, 0.7738], ["Si", 0.7353, 0.2409, 0.6672], ["O", 0.1084, 0.2418, 0.7131], ["O", 0.9288, 0.7307, 0.8609], ["O", 0.4486, 0.8754, 0.7717], ["O", 0.0036, 0.8362, 0.6909], ["O", 0.3926, 0.2191, 0.8135], ["O", 0.5117, 0.9966, 0.8626], ["O", 0.3055, 0.6422, 0.6435], ["O", 0.7126, 0.0825, 0.7508], ["Si", 0.9643, 0.9963, 0.7939], ["Hf", 0.273, 0.5406, 0.8766], ["O", 0.3695, 0.5309, 0.9161], ["O", 0.824, 0.7033, 0.7394], ["Hf", 0.1174, 0.9071, 0.8537], ["Hf", 0.0896, 0.4296, 0.8143], ["Hf", 0.1471, 0.5338, 0.7358], ["O", 0.7952, 0.1633, 0.644], ["O", 0.3564, 0.6908, 0.9625], ["O", 0.735, 0.4857, 0.7013], ["O", 0.8392, 0.1639, 0.9634], ["O", 0.2354, 0.6172, 0.838], ["O", 0.1767, 0.9199, 0.7586], ["Hf", 0.3005, 0.0817, 0.9116], ["Si", 0.8288, 0.6967, 0.8903], ["Hf", 0.0798, 0.6794, 0.9293], ["O", 0.1614, 0.358, 0.6442], ["O", 0.9609, 0.3378, 0.7516], ["O", 0.1248, 0.3521, 0.8564], ["Si", 0.1609, 0.5017, 0.6577], ["O", 0.1617, 0.3272, 0.9636], ["Hf", 0.3111, 0.7682, 0.8047], ["O", 0.9924, 0.9964, 0.9642], ["O", 0.6573, 0.5859, 0.8847], ["O", 0.1391, 0.8316, 0.6423], ["O", 0.9937, 0.6094, 0.7286], ["O", 0.8871, 0.6393, 0.9171], ["O", 0.7496, 0.4425, 0.759], ["O", 0.4709, 0.7354, 0.8804], ["O", 0.1537, 0.5095, 0.6924], ["O", 0.876, 0.8167, 0.7953], ["O", 0.4617, 0.3329, 0.9073], ["Si", 0.5337, 0.4214, 0.8764], ["O", 0.2941, 0.4795, 0.7423], ["O", 0.8934, 0.1204, 0.9023], ["O", 0.6095, 0.9393, 0.9192], ["O", 0.1668, 0.5943, 0.7827], ["O", 0.5065, 0.4938, 0.6424], ["O", 0.4929, 0.1153, 0.912], ["O", 0.5032, 0.9984, 0.9665], ["Hf", 0.6401, 0.1233, 0.9373], ["O", 0.1673, 0.8352, 0.9618], ["O", 0.0113, 0.5269, 0.9619], ["O", 0.2601, 0.9024, 0.8241], ["O", 0.6979, 0.3427, 0.6446], ["Si", 0.82, 0.5517, 0.7315], ["Hf", 0.5016, 0.1501, 0.8394], ["O", 0.6631, 0.8446, 0.6458], ["O", 0.8383, 0.8503, 0.9004], ["O", 0.2765, 0.7576, 0.7278], ["Si", 0.4165, 0.0607, 0.6663], ["Si", 0.8708, 0.9915, 0.8798], ["O", 0.9972, 0.9768, 0.6431], ["O", 0.8404, 0.2716, 0.6951], ["O", 0.2795, 0.2321, 0.7519], ["O", 0.2986, 0.1092, 0.8661], ["Hf", 0.0018, 0.1493, 0.9394], ["O", 0.181, 0.3186, 0.8025], ["O", 0.551, 0.893, 0.6969], ["O", 0.8497, 0.6888, 0.6432], ["O", 0.1644, 0.8764, 0.8984], ["O", 0.3981, 0.3721, 0.7026], ["O", 0.731, 0.9418, 0.8591], ["O", 0.9394, 0.9897, 0.7563], ["O", 0.6271, 0.6952, 0.6936], ["Hf", 0.4726, 0.9571, 0.7286], ["O", 0.5094, 0.5104, 0.9652], ["O", 0.1174, 0.0453, 0.8103], ["O", 0.489, 0.1331, 0.7505], ["O", 0.8863, 0.3638, 0.8097], ["Hf", 0.5756, 0.5026, 0.6825], ["O", 0.3983, 0.4229, 0.8591], ["Si", 0.2713, 0.3336, 0.7265], ["Hf", 0.3545, 0.368, 0.9389], ["Hf", 0.9014, 0.1554, 0.7203], ["O", 0.5729, 0.1576, 0.6834], ["O", 0.3575, 0.1494, 0.6461], ["Hf", 0.5156, 0.7425, 0.9327], ["O", 0.8197, 0.9793, 0.6956], ["O", 0.018, 0.5001, 0.643], ["O", 0.5147, 0.8218, 0.8238], ["O", 0.865, 0.0619, 0.8049], ["O", 0.6722, 0.3042, 0.9629], ["O", 0.0215, 0.0377, 0.8617], ["O", 0.6637, 0.8112, 0.9648], ["Hf", 0.7704, 0.2832, 0.7736], ["Hf", 0.1347, 0.827, 0.7204], ["O", 0.4605, 0.9744, 0.6425], ["Si", 0.5568, 0.8756, 0.8591], ["Si", 0.8113, 0.8104, 0.7616], ["O", 0.6581, 0.801, 0.7652], ["O", 0.6034, 0.3383, 0.8593]]}, "definitions": "The barrier for holes is the channel's valence edge less the insulator's, and that for electrons is the insulator's conduction edge less the channel's. By our own rule, the glass's valence edge passes over one filled level for every 20 anions, which in oxides usually puts it 0.2 to 0.7 eV under the highest, and with nitrogen can put it further. Its conduction edge passes over up to as many empty levels that are spread over fewer than ten atoms.", "notes_on_the_results": {"known_limit": "Against 12 measured cases on GaN and SiC, ten of this method's conduction edges were within about 0.8 eV, as often high as low. MgO's was about 3 eV too low, and that of an oxide of Al and Ti 1.5 eV too high. So a change in the barrier for electrons between insulators was no better than predicting none. "}, "run_times": ["r²SCAN and HSE06 on the channel's crystal (8 atoms): 8 s on 16 vCPUs (Intel Xeon).", "melt, quench and vibrations of the glass with PET-MAD, 6 runs (105 atoms): 1,187 to 1,259 s each on 4 vCPUs (Intel Xeon).", "r²SCAN relaxation of the glass in the DFT code, 6 runs (105 atoms): 178 to 429 s each on 16 vCPUs (AMD EPYC, Intel Xeon).", "levels of the glass in the DFT code, once with HSE06 and twice with dielectric-dependent PBE0, 6 runs (105 atoms): 356 to 573 s each on 16 vCPUs (AMD EPYC, Intel Xeon).", "melt and quench of the insulator on the channel with PET-MAD, 10 runs (279 atoms): 762 to 1,718 s each on 16 vCPUs (AMD EPYC, Intel Xeon).", "r²SCAN relaxation of the stack in the DFT code, 10 runs (375 atoms): 194 to 425 s each on 16 vCPUs (AMD EPYC, Intel Xeon)."]}